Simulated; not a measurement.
{"formula": "Nb2Fe3Ru", "space_group": "P6_3/mmc", "property": "altermagnetism and spin splitting", "method": {"name": "r²SCAN", "program": "dft", "known_error": "Its classing of a given order agreed with a second analysis for all 137 antiferromagnets in our tests, so it is as sure as the calculated order and structure."}, "notes": ["The remaining notes are on the crystal's structure and ground state.", "r²SCAN puts the magnetic metals Cr, Fe and Co too low in energy beside many of their compounds, so one that has been made can seem unstable, most of all where that element is among its competing phases.", "r²SCAN can give a metal moments that are too large, or that the real one lacks, and can choose the wrong order."], "values": {"is_altermagnet": false, "largest_spin_moment_within_a_sphere_μB": 2.62, "best_other_order_less_best_altermagnet_meV_per_magnetic_atom": -170}, "structure": {"cell": {"a": 4.896, "c": 8.168}, "sites": [["Nb", "4f", "1/3", "2/3", 0.0579], ["Fe", "6h", 0.8281, 0.6562, 0.25], ["Ru", "2a", 0, 0, 0]], "relaxed_in": "r²SCAN", "starting_structure": "a calculated one from the Alexandria database"}, "ground_state": {"method": "r²SCAN", "program": "dft", "energy_above_hull_meV_per_atom": 54, "magnetic_order": "antiferromagnetic"}, "notes_on_the_results": {"notes": ["In the calculated order, spins are parallel out to 4.24 Å, and opposed in all of the Fe–Fe pairs at 4.34 Å and in none at 4.90 Å. The real crystal's pattern can be another.", "It isn't an altermagnet, since an inversion takes one spin's atoms to the other's, which makes the two spins' bands the same at every k-point. Of the orders that were searched, the best altermagnet lies 170 meV per Fe higher. That compares the best order of each sort on the structure and k-points of the search's rougher runs, and so leaves out what each gains by relaxing."]}}